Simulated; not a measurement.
{"material": "amorphous SiO₂/largely crystalline HfO₂ with an oxide layer of Sc, at 10.9×10¹⁴ cations/cm²", "family": "thinner and thicker dipole layers between amorphous silica and largely crystalline hafnia", "design": {"dopant": "Sc", "codopant": null, "share": 50, "cations": 12}, "added_cations_1e14_per_cm2": {"Sc": 10.88}, "method": "Learned potentials made this structure. NEP89 quenched the two films, and PET-MAD relaxed them, and then, with every mass set to 25 u, melted the middle of the stack at 5000 K, held it at 3200 K for 4.5 ps, cooled it to 1400 K in 9 ps and then to 100 K, and relaxed it. r²SCAN at 500 eV (PAW, Γ point, dipole correction) then relaxed it for up to 12 steps, towards 0.12 eV/Å. Atoms tagged 0 stayed where the potentials put them, and those tagged 2 moved as one body. The undoped stacks' and crystalline oxides' values were calculated beforehand in the DFT code, with the same PAW files. A threshold shift is the vacuum step of a blank, which is the same stack with a layer of HfO₂, less this stack's. The blank's layer has as many cations as this one. What HSE06 adds to the blank is taken from a blank with eight. No cell was tested for whether bonds still join the silica to the hafnia.", "check_against_measurements": "At this dose the method failed its check. With La, Al and Y, mean shifts from the blank were 0.37 V off, where predicting no shift gives 0.29, though the three came out in the measured order. From the stack with no layer, which wasn't the check's zero, they were 0.20 V off. The measured values were interpolated or scaled from other doses, and the other elements and quantities are unchecked at this one. Measured with Sc alone, in other stacks: −0.05 V for a whole film of its oxide, with fixed charge taken out (Adachi et al., ECS Transactions 11(4), 157, 2007).", "limits": "There is no silicon channel, gate metal or fixed charge, and the layer was put at the interface by hand. The potentials have no explicit long-range electrostatics. PET-MAD's energies favour large dipoles more than r²SCAN's do, so it probably exaggerates differences between layers. The slab's free faces can set its gap. The melt's height is fixed by an assumed volume for each oxide, which the added thickness mostly repeats.", "note": "This is one small glass. Its step scatters from glass to glass by 0.6 to 1.2 V, depending on the layer, so only the mean of many is a prediction. A state's shares are as the DFT code divides it among the atoms, and another division would give other shares.", "zero_of_the_shifts": "The blank only adds HfO₂ to HfO₂, which should shift nothing, yet its vacuum step lies 0.41 ± 0.05 V from that of the stack with no layer, for an unknown cause. So the zero of these shifts is unsure by about that much, and those from the blank were mostly more negative than the measured ones. This layer's mean shift is negative from the blank and positive from the stack with no layer, so the calculation doesn't show which way it moves a threshold.", "threshold_shift_of_all_cells_V": {"mean": -0.152, "standard_error": 0.078, "cells": 127, "mean_from_the_stack_with_no_layer": 0.263}, "r2SCAN": {"vacuum_step_hafnia_less_silica_eV": 1.317, "slab_gap_eV": 1.458, "highest_filled_state_shares": {"O": 0.95, "Si": 0.0, "Hf": 0.04, "Sc": 0.0}, "lowest_empty_state_shares": {"O": 0.43, "Si": 0.57, "Hf": 0.0, "Sc": 0.0}, "threshold_shift_V": -2.868, "largest_force_left_eV_per_angstrom": 0.113, "dopants": {"Sc": {"effective_coordination_number": 4.9, "oxygen_bond_angstrom": 2.083, "share_of_its_oxygens_on_Si": 0.43, "share_of_its_oxygens_on_Hf": 0.67}}, "Si_O_Si_bridges": 38, "oxygens_on_one_Si": 20, "O_O_bonds": 0}, "structure_from_the_learned_potentials": {"cell_angstrom": [10.5, 10.5, 30.0], "elements": "O Si Si O O O Si O O O O Si O Si Si O Si Si O O O Si Si O O O O O O O O O Si O O O Si Si O O O Si O O O O Si O Si O Si O O O O Si O O Si Si O O Si Si O O Si O Si O O O Hf O O Hf O O Hf O O O Hf Hf Hf O O Hf O O Hf O O Hf O O O Hf O O O O O O Hf Hf O O O O O O O O O O O Hf Hf O O O O O O Hf Hf O O Hf O O Hf Hf Hf O O O O Hf O Hf Hf Hf Sc O Sc Sc O O Sc O O O Sc O O O O O Sc O Sc O O O Sc Sc Sc O Sc O Sc O", "tags": "110111100111101011111011101101111001010000000011000001100111110010010000122122112221122122111222111111122111211212221221112122122211222221111221111111111111111111111111111111", "positions_angstrom": [[1.136, 2.442, 9.886], [1.448, 7.745, 9.291], [0.545, 3.571, 8.917], [8.935, 0.98, 19.192], [0.181, 4.808, 9.95], [7.406, 2.137, 11.827], [3.425, 3.064, 16.049], [4.433, 6.752, 5.33], [5.133, 9.379, 5.826], [9.786, 6.073, 12.185], [4.846, 5.547, 9.606], [10.018, 6.096, 10.654], [6.892, 9.588, 12.926], [8.955, 9.348, 6.967], [6.877, 8.914, 11.46], [5.259, 4.156, 5.386], [3.014, 7.737, 13.544], [8.589, 2.675, 12.862], [2.845, 9.294, 12.903], [5.32, 1.836, 10.238], [8.042, 4.112, 13.356], [8.358, 6.497, 8.22], [1.636, 10.404, 13.31], [5.349, 3.814, 12.145], [3.999, 1.856, 17.065], [4.256, 7.725, 7.768], [8.729, 6.464, 9.759], [0.254, 9.659, 13.589], [6.817, 6.023, 8.144], [4.015, 3.172, 14.589], [3.38, 6.699, 12.378], [6.641, 7.286, 11.622], [5.944, 0.5, 9.531], [9.848, 2.943, 7.943], [9.446, 10.3, 8.181], [5.746, 9.673, 10.467], [4.066, 5.213, 5.764], [0.432, 1.691, 11.189], [5.896, 3.523, 7.797], [5.955, 1.586, 5.871], [10.474, 4.151, 5.654], [6.244, 3.152, 6.251], [1.408, 8.662, 8.004], [2.59, 8.597, 5.763], [10.284, 9.016, 6.041], [8.441, 7.936, 7.541], [6.2, 2.926, 11.108], [9.979, 0.562, 10.562], [6.064, 0.06, 6.485], [7.864, 3.404, 6.064], [1.165, 8.214, 6.471], [2.559, 4.74, 5.317], [1.379, 4.453, 7.82], [7.518, 0.876, 9.379], [1.559, 0.967, 12.068], [1.242, 4.994, 6.268], [0.971, 6.608, 6.3], [2.556, 6.651, 9.427], [9.033, 0.034, 17.466], [8.798, 10.447, 9.696], [8.25, 9.16, 10.532], [6.892, 4.053, 10.09], [9.262, 3.897, 6.728], [3.867, 6.323, 8.557], [0.351, 7.583, 10.354], [5.434, 0.229, 7.984], [4.122, 8.143, 6.17], [1.79, 7.438, 14.554], [6.134, 4.733, 8.858], [9.126, 5.378, 7.37], [7.634, 10.082, 6.328], [3.843, 5.244, 7.363], [2.004, 4.748, 20.64], [5.564, 7.651, 22.867], [5.562, 10.374, 22.673], [0.397, 7.421, 19.102], [9.063, 7.65, 22.865], [7.315, 5.164, 24.628], [6.407, 7.429, 15.304], [6.282, 4.055, 16.07], [9.066, 10.374, 22.674], [0.313, 2.724, 24.678], [9.063, 3.872, 24.255], [9.052, 4.949, 20.532], [5.488, 0.16, 17.24], [3.812, 5.165, 24.628], [9.061, 2.4, 22.865], [1.833, 0.707, 16.728], [3.812, 7.973, 24.68], [7.313, 2.723, 24.683], [7.338, 2.382, 19.393], [0.346, 6.277, 20.939], [9.157, 9.134, 18.467], [9.065, 9.121, 24.257], [0.314, 7.973, 24.68], [0.314, 10.415, 24.63], [0.831, 6.741, 17.09], [3.859, 7.489, 19.308], [7.354, 6.245, 21.01], [4.002, 6.986, 17.316], [3.572, 4.493, 16.851], [7.312, 3.715, 20.888], [0.38, 0.954, 20.977], [0.312, 5.165, 24.628], [2.064, 3.871, 24.254], [9.076, 10.051, 20.568], [3.811, 3.754, 20.689], [6.159, 9.345, 15.743], [7.313, 10.414, 24.63], [3.86, 9.002, 20.731], [6.843, 6.761, 17.047], [9.065, 5.124, 22.67], [3.752, 1.014, 20.966], [2.064, 10.374, 22.673], [5.564, 5.125, 22.672], [5.564, 2.4, 22.868], [5.449, 9.103, 18.655], [5.564, 3.871, 24.255], [7.313, 6.536, 23.154], [3.809, 6.276, 21.034], [8.542, 1.669, 14.089], [0.24, 3.729, 20.852], [2.064, 2.399, 22.865], [9.096, 6.424, 19.055], [3.814, 2.724, 24.681], [3.813, 1.284, 23.156], [5.592, 4.894, 20.628], [7.314, 7.973, 24.682], [2.062, 5.125, 22.672], [2.064, 9.121, 24.256], [1.848, 3.486, 18.906], [2.168, 8.618, 18.811], [0.312, 6.535, 23.154], [5.564, 9.121, 24.257], [0.312, 1.285, 23.155], [2.063, 7.651, 22.864], [3.813, 10.415, 24.631], [0.302, 8.943, 20.541], [2.11, 6.056, 19.102], [2.087, 10.116, 20.466], [3.664, 9.907, 16.476], [7.312, 1.285, 23.156], [3.813, 6.536, 23.154], [5.578, 10.157, 20.54], [8.033, 6.101, 13.11], [5.609, 6.33, 19.219], [4.343, 10.156, 14.547], [5.122, 5.873, 12.125], [1.799, 2.826, 16.219], [5.718, 3.695, 18.877], [3.749, 2.304, 19.295], [2.397, 0.599, 14.575], [7.484, 0.729, 17.269], [7.33, 8.99, 20.519], [7.354, 7.485, 19.062], [4.314, 8.023, 14.526], [5.747, 1.105, 14.898], [6.057, 5.958, 13.863], [8.313, 7.406, 14.561], [1.07, 9.406, 16.326], [5.463, 5.196, 17.393], [5.544, 1.13, 19.089], [0.165, 2.264, 19.368], [8.979, 9.771, 15.943], [7.244, 1.036, 21.035], [10.389, 1.022, 17.314], [5.988, 3.242, 14.419], [1.704, 4.864, 17.397], [2.522, 7.992, 16.49], [2.15, 0.861, 18.834], [10.288, 8.467, 15.101], [10.014, 2.712, 12.046], [7.552, 0.075, 14.647], [8.997, 3.53, 18.972]]}, "structure_after_r2SCAN": {"cell_angstrom": [10.5, 10.5, 30.0], "elements": "O Si Si O O O Si O O O O Si O Si Si O Si Si O O O Si Si O O O O O O O O O Si O O O Si Si O O O Si O O O O Si O Si O Si O O O O Si O O Si Si O O Si Si O O Si O Si O O O Hf O O Hf O O Hf O O O Hf Hf Hf O O Hf O O Hf O O Hf O O O Hf O O O O O O Hf Hf O O O O O O O O O O O Hf Hf O O O O O O Hf Hf O O Hf O O Hf Hf Hf O O O O Hf O Hf Hf Hf Sc O Sc Sc O O Sc O O O Sc O O O O O Sc O Sc O O O Sc Sc Sc O Sc O Sc O", "tags": "110111100111101011111011101101111001010000000011000001100111110010010000122122112221122122111222111111122111211212221221112122122211222221111221111111111111111111111111111111", "positions_angstrom": [[1.158, 2.447, 9.861], [1.449, 7.748, 9.29], [0.545, 3.571, 8.917], [8.842, 1.02, 19.016], [0.175, 4.815, 9.93], [7.414, 2.147, 11.803], [3.357, 3.154, 15.915], [4.433, 6.752, 5.33], [5.133, 9.379, 5.826], [9.792, 6.078, 12.186], [4.846, 5.541, 9.592], [10.018, 6.095, 10.658], [6.92, 9.62, 12.87], [8.955, 9.348, 6.967], [6.883, 8.929, 11.429], [5.259, 4.156, 5.386], [3.014, 7.81, 13.426], [8.599, 2.712, 12.834], [2.805, 9.346, 12.767], [5.324, 1.858, 10.217], [8.003, 4.134, 13.295], [8.358, 6.497, 8.22], [1.603, 10.427, 13.238], [5.35, 3.856, 12.07], [3.925, 1.932, 16.903], [4.256, 7.725, 7.768], [8.731, 6.452, 9.754], [0.224, 9.685, 13.497], [6.817, 6.023, 8.144], [3.961, 3.304, 14.462], [3.358, 6.767, 12.25], [6.638, 7.307, 11.56], [5.946, 0.518, 9.527], [9.848, 2.943, 7.943], [9.446, 10.3, 8.181], [5.744, 9.689, 10.441], [4.066, 5.213, 5.764], [0.418, 1.736, 11.166], [5.896, 3.523, 7.797], [5.955, 1.586, 5.871], [10.474, 4.151, 5.654], [6.244, 3.152, 6.251], [1.408, 8.662, 8.004], [2.59, 8.597, 5.763], [10.284, 9.016, 6.041], [8.441, 7.936, 7.541], [6.218, 2.943, 11.086], [9.952, 0.619, 10.539], [6.064, 0.06, 6.485], [7.864, 3.404, 6.064], [1.165, 8.214, 6.471], [2.559, 4.74, 5.317], [1.379, 4.453, 7.82], [7.514, 0.894, 9.34], [1.553, 1.007, 12.005], [1.242, 4.994, 6.268], [0.971, 6.608, 6.3], [2.548, 6.651, 9.399], [8.982, 0.112, 17.365], [8.79, 10.47, 9.686], [8.247, 9.169, 10.482], [6.93, 4.045, 10.053], [9.262, 3.897, 6.728], [3.867, 6.323, 8.557], [0.35, 7.574, 10.34], [5.434, 0.229, 7.984], [4.122, 8.143, 6.17], [1.815, 7.511, 14.455], [6.134, 4.733, 8.858], [9.126, 5.378, 7.37], [7.634, 10.082, 6.328], [3.843, 5.244, 7.363], [1.931, 4.794, 20.496], [5.503, 7.676, 22.723], [5.501, 10.399, 22.53], [0.338, 7.47, 18.975], [9.002, 7.676, 22.722], [7.254, 5.19, 24.484], [6.371, 7.518, 15.218], [6.246, 4.097, 15.986], [9.005, 10.399, 22.53], [0.252, 2.749, 24.534], [9.002, 3.897, 24.111], [8.992, 4.991, 20.398], [5.43, 0.185, 17.154], [3.751, 5.19, 24.485], [9.0, 2.425, 22.722], [1.784, 0.805, 16.611], [3.751, 7.998, 24.537], [7.252, 2.748, 24.54], [7.26, 2.444, 19.277], [0.297, 6.313, 20.791], [9.109, 9.198, 18.343], [9.004, 9.146, 24.113], [0.253, 7.998, 24.536], [0.253, 10.441, 24.487], [0.765, 6.831, 16.923], [3.803, 7.528, 19.187], [7.298, 6.288, 20.853], [3.976, 7.052, 17.17], [3.509, 4.566, 16.738], [7.244, 3.76, 20.763], [0.306, 0.988, 20.809], [0.251, 5.191, 24.485], [2.003, 3.896, 24.111], [9.021, 10.103, 20.426], [3.735, 3.79, 20.543], [6.115, 9.433, 15.619], [7.252, 10.439, 24.487], [3.81, 9.036, 20.596], [6.786, 6.836, 16.943], [9.004, 5.15, 22.527], [3.693, 1.051, 20.819], [2.003, 10.399, 22.53], [5.503, 5.15, 22.528], [5.503, 2.425, 22.724], [5.4, 9.147, 18.529], [5.503, 3.897, 24.112], [7.252, 6.561, 23.011], [3.734, 6.304, 20.885], [8.647, 1.701, 14.043], [0.172, 3.764, 20.716], [2.003, 2.424, 22.722], [9.05, 6.468, 18.916], [3.752, 2.749, 24.537], [3.752, 1.31, 23.013], [5.515, 4.929, 20.496], [7.253, 7.998, 24.538], [2.001, 5.15, 22.528], [2.003, 9.146, 24.112], [1.767, 3.538, 18.755], [2.124, 8.66, 18.672], [0.251, 6.56, 23.01], [5.503, 9.146, 24.113], [0.251, 1.31, 23.012], [2.002, 7.676, 22.72], [3.752, 10.44, 24.488], [0.246, 8.982, 20.396], [2.045, 6.104, 18.943], [2.037, 10.154, 20.328], [3.639, 9.968, 16.348], [7.251, 1.31, 23.013], [3.752, 6.561, 23.01], [5.523, 10.202, 20.419], [8.023, 6.132, 13.092], [5.543, 6.368, 19.096], [4.333, 10.248, 14.424], [5.107, 5.922, 12.098], [1.734, 2.918, 16.062], [5.638, 3.735, 18.749], [3.688, 2.357, 19.156], [2.376, 0.656, 14.468], [7.429, 0.785, 17.064], [7.274, 9.039, 20.389], [7.294, 7.515, 18.971], [4.353, 8.115, 14.332], [5.721, 1.202, 14.682], [6.048, 5.99, 13.805], [8.284, 7.451, 14.505], [1.045, 9.492, 16.215], [5.399, 5.252, 17.279], [5.49, 1.179, 18.958], [0.088, 2.325, 19.233], [8.96, 9.823, 15.845], [7.196, 1.077, 20.89], [10.341, 1.103, 17.184], [5.934, 3.318, 14.328], [1.627, 4.93, 17.253], [2.491, 8.083, 16.408], [2.121, 0.9, 18.689], [10.273, 8.5, 15.062], [10.002, 2.792, 11.972], [7.548, 0.168, 14.609], [8.92, 3.578, 18.844]]}, "run_times": ["melt and quench of 2 cells with the learned potential PET-MAD, 64 runs (174 atoms): 2,165 to 7,647 s each on 4 vCPUs (AMD EPYC, Intel Xeon).", "r²SCAN relaxation, 128 runs (174 atoms): 92 to 1,336 s each on 16 vCPUs (AMD EPYC, Intel Xeon).", "HSE06 single point, 4 runs (174 atoms): 486 to 856 s each on 16 vCPUs (AMD EPYC, Intel Xeon)."]}